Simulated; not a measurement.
{"formula": "Gd4Zr3O12", "space_group": "P1", "property": "Mössbauer parameters", "of": {"nucleus": "155Gd"}, "method": {"name": "r²SCAN", "program": "dft", "known_error": "In our tests its isomer shifts missed 17 measured ones by 0.02 mm/s on average, of a range of 0.7."}, "notes": ["The parameters are for atoms at rest. Velocities are for the γ ray of 86.5 keV. The coupling is eQVzz, for the ground level's tabulated quadrupole moment Q of +1270 mb (Stone, IAEA, INDC(NDS)-0833, 2021). A site's number counts its element's sites in the structure's order.", "The isomer shift is against a source in SmPd₃, from the density at the nucleus by a straight line that is fitted to the measured shifts of 17 sites. Thirteen of those sites are in closely related silicides, and none is in an oxide. In our tests on three metals, Vzz was 0.4 to 1.6 times the measured one.", "Spin–orbit coupling is left out, which can move the gradients at and beside Gd. In our tests it moved some heavy elements' by next to nothing, and Bi's in Bi₂Se₃ by over half.", "The gradients are those of the magnetic state, whose order, uneven filling of the orbitals or slight distortion can give a site a gradient or an asymmetry that the structure's symmetry forbids.", "Where the asymmetry is near 1, the signs and Vzz's axis say little.", "The remaining notes are on the crystal's structure and ground state.", "The gap in r²SCAN is typically 20 to 30% too narrow, by our tests.", "r²SCAN can choose the wrong magnetic order, or give one to a crystal that really has none."], "caution": "The crystal's structure or ground state is in some doubt; see the notes after the results.", "values": {"sites": {"Gd1": {"isomer_shift_mm_per_s": 0.51, "quadrupole_coupling_mm_per_s": -5.02, "Vzz_1e21_V_per_m2": -11.4, "asymmetry": 0.84, "Vzz_axis": "at 15° to its shortest bond (to O)"}, "Gd2": {"isomer_shift_mm_per_s": 0.52, "quadrupole_coupling_mm_per_s": -6.51, "Vzz_1e21_V_per_m2": -14.8, "asymmetry": 0.38, "Vzz_axis": "at 30° to its shortest bond (to O)"}, "Gd3": {"isomer_shift_mm_per_s": 0.51, "quadrupole_coupling_mm_per_s": 7.68, "Vzz_1e21_V_per_m2": 17.5, "asymmetry": 0.58, "Vzz_axis": "at 81° to its shortest bond (to O)"}, "Gd4": {"isomer_shift_mm_per_s": 0.51, "quadrupole_coupling_mm_per_s": -6.03, "Vzz_1e21_V_per_m2": -13.7, "asymmetry": 0.16, "Vzz_axis": "at 16° to its shortest bond (to O)"}}, "mean_isomer_shift_mm_per_s": 0.51}, "structure": {"cell": {"a": 6.436, "b": 6.451, "c": 6.45, "alpha": 98.64, "beta": 99.85, "gamma": 99.16}, "sites": [["Gd", "1a", 0, 0, 0], ["Gd", "1a", 0.0926, 0.558, 0.254], ["Gd", "1a", 0.5329, 0.3015, 0.1723], ["Gd", "1a", 0.6974, 0.8347, 0.4734], ["Zr", "1a", 0.2514, 0.0898, 0.5564], ["Zr", "1a", 0.3866, 0.6921, 0.8578], ["Zr", "1a", 0.7775, 0.3944, 0.7242], ["O", "1a", 0.0728, 0.6033, 0.895], ["O", "1a", 0.2147, 0.2568, 0.302], ["O", "1a", 0.322, 0.7774, 0.5518], ["O", "1a", 0.3385, 0.0048, 0.9349], ["O", "1a", 0.4441, 0.3763, 0.7714], ["O", "1a", 0.4631, 0.6404, 0.1716], ["O", "1a", 0.5698, 0.1387, 0.4783], ["O", "1a", 0.7074, 0.7452, 0.8079], ["O", "1a", 0.8141, 0.5067, 0.4468], ["O", "1a", 0.8194, 0.2851, 0.0212], ["O", "1a", 0.9794, 0.1396, 0.6794], ["O", "1a", 0.988, 0.8807, 0.3076]], "relaxed_in": "r²SCAN", "starting_structure": "a guess, made by putting other elements into another crystal's structure, and relaxing or resizing it with learned potentials"}, "ground_state": {"method": "r²SCAN", "program": "dft", "energy_above_hull_meV_per_atom": 10, "magnetic_order": "ferrimagnetic"}, "notes_on_the_results": {"notes": ["No hyperfine field is given, since in our tests at Eu and Gd its contact part was 3 to 8 times the whole measured field.", "The remaining notes are on the crystal's structure and ground state.", "The crystal lies 10 meV per atom above another structure of this formula, one built by analogy with a form of Y₄Zr₃O₁₂, in space group P-1.", "Its opposed Gd moments are equal, as in an antiferromagnet, and it counts as ferrimagnetic only because no symmetry relates their sites."]}, "run_times": {"this_property": ["r²SCAN single point with electric field gradients (19 atoms, 168 k-points, spin-polarised): 77 s on 16 vCPUs (AMD EPYC)."]}}